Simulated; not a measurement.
{"formula": "Li2O", "space_group": "Fm-3m", "property": "Seebeck coefficient against doping and temperature", "of": {"carriers": "electrons"}, "method": {"name": "Boltzmann equation at a constant relaxation time, on HSE06's bands with spin–orbit coupling, as our own script fitted them to its levels and r²SCAN's", "program": "The DFT code and BoltzTraP2 26.3.1", "known_error": "In our only tests with gaps over 1 eV in r²SCAN, on three oxides and TiCoSb, whose gaps reach 2.2 eV, it fell short of all 14 measured coefficients, typically by a third."}, "notes": ["BoltzTraP2 interpolated the bands from 166 k-points that symmetry leaves distinct, and misses further points near the edges by about 1 meV.", "Each mass is that of one parabolic band with as many electrons and the same conductivity or Seebeck coefficient.", "While one sign of carrier conducts, the coefficient depends on how the relaxation time changes with energy, and not on its length. The second set of values has scattering in proportion to the density of states, which in doped crystals missed measurements by more, nearly always falling short, and sometimes had the wrong sign.", "The highest power factor is sought among the dopings of 10¹⁷ to 10²¹ per cm³ that give the coefficient the carriers' own sign, and leave the Fermi level within 0.5 eV of the gap.", "Doping only moves the Fermi level in the static crystal's bands, which is crude at 10²¹ per cm³. Phonon drag and polarons are left out, and whether the crystal can be so doped or so heated isn't calculated.", "The remaining notes are on the crystal's structure and ground state.", "The gap in r²SCAN is typically 20 to 30% too narrow, by our tests."], "values": {"net_doping_per_cm3": [1e+18, 1e+19, 1e+20, 1e+21], "seebeck_coefficient_microvolt_per_K": {"300 K": [-504, -308, -131, -33], "600 K": [-594, -397, -207, -66], "900 K": [-648, -450, -256, -96]}, "seebeck_coefficient_with_scattering_by_density_of_states_microvolt_per_K": {"300 K": [-456, -262, -98, -20], "600 K": [-547, -350, -165, -39], "900 K": [-599, -402, -210, -58]}, "conductivity_over_relaxation_time_1e18_per_ohm_m_s": {"300 K": [0.055, 0.55, 5.5, 52], "600 K": [0.055, 0.55, 5.4, 52], "900 K": [0.054, 0.54, 5.4, 51]}, "fermi_level_above_the_conduction_band_bottom_eV": {"300 K": [-0.09, -0.02, 0.06, 0.32], "600 K": [-0.23, -0.11, 0.03, 0.31], "900 K": [-0.39, -0.21, -0.02, 0.3]}, "conductivity_mass_in_electron_masses": {"300 K": [0.51, 0.51, 0.51, 0.54], "600 K": [0.52, 0.52, 0.52, 0.54], "900 K": [0.52, 0.52, 0.53, 0.55]}, "seebeck_mass_in_electron_masses": {"300 K": [1.1, 1.1, 1.1, 1.1], "600 K": [1.1, 1.1, 1.1, 1.1], "900 K": [1.1, 1.1, 1.1, 1.1]}, "highest_power_factor_over_relaxation_time_1e10_W_per_m_K2_s": {"300 K": 9.5, "600 K": 26, "900 K": 49}, "doping_at_that_power_factor_per_cm3": {"300 K": 1e+20, "600 K": 3e+20, "900 K": 6e+20}, "seebeck_coefficient_at_that_power_factor_microvolt_per_K": {"300 K": -129, "600 K": -132, "900 K": -129}, "gap_of_these_bands_eV": 6.64}, "structure": {"cell": {"a": 4.573}, "sites": [["Li", "8c", 0.25, 0.25, 0.25], ["O", "4a", 0, 0, 0]], "relaxed_in": "r²SCAN", "starting_structure": "a calculated one from the Open Quantum Materials Database"}, "ground_state": {"method": "r²SCAN", "program": "dft", "energy_above_hull_meV_per_atom": 0, "magnetic_order": "none"}, "notes_on_the_results": {"notes": ["The bands are r²SCAN's, corrected by a fit to HSE06's own levels at 64 k-points. Near the edges the fit misses a point that is left out of it by about 1 meV, on average.", "The bands have a gap of 6.64 eV, against a gap of 5.76 eV in r²SCAN with spin–orbit coupling.", "Within 0.3 eV of their bottom, the conduction bands have minima at X (3 valleys). Valleys with a barrier of under 15 meV between them count as one.", "The remaining notes are on the crystal's structure and ground state.", "The crystal's relaxation began in space group Pnnm with 6 atoms in the primitive cell, and ended within 0.03 Å of the higher symmetry of space group Fm-3m."]}, "run_times": {"this_property": ["r²SCAN+SOC single point with band energies, 4 runs (3 atoms, 7×7×7 k-mesh): from 6 s (bands at 16 k-points) to 8 s (bands at 101 k-points) on 4 vCPUs (Intel Xeon), summing to 28 s.", "Gaussian-process model of a hybrid's correction to the bands, 3 runs: 1 s each on 4 vCPUs (AMD EPYC), summing to 3 s.", "HSE06+SOC single point with band energies, 2 runs (3 atoms, 6×6×6 k-mesh, light settings): 6 s (bands at 28 k-points) and 6 s (bands at 20 k-points) on 16 vCPUs (AMD EPYC).", "BoltzTraP2, band interpolation and Boltzmann transport (3 atoms, 4 bands, 166 irreducible k-points): 8 s on 4 vCPUs (AMD EPYC).", "BoltzTraP2, band interpolation and search for valleys (3 atoms, 4 bands, 166 irreducible k-points): 6 s on 4 vCPUs (Intel Xeon).", "Together these used 6.2 vCPU-minutes."]}}